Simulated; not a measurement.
{"material": "Pnma Co₂Si(101) on I4/mcm Mo₂B(101)", "family": "joints between two conductors", "design": {"substrate": "Mo2B", "film": "Co2Si", "fit": 1}, "method": "One abrupt interface between two stoichiometric slabs in vacuum, at 0 K, with the film strained to the substrate. Indices are on the axes of each space group's standard setting. Each crystal was relaxed beforehand in r²SCAN+rVV10 in VASP. The learned potential PET-MAD ranked its faces and endings, and with D3 chose the arrangement, and but for magnetic metals and some other magnets set the film's thinning and inner displacements and each slab's far face, which DFT holds as they are. r²SCAN+rVV10 in our DFT code (PAW, 480 eV, dipole correction) relaxed up to 6 Å on each side of the interface, and the same atoms of each slab alone, for up to three pairs of endings. The values are those of the pair with the highest work of separation less the cost of its two cuts, which is the potential's less what the bare slabs gain in DFT.", "check_against_measurements": {"summary": "The works were compared with published values for 30 pairs. The 6 pairs of solid elements, whose values rest on estimated surface energies, were 0.27 J/m² off (root mean square), but the 24 of a metal on a carbide, nitride or boride, mostly measured as liquid drops and then raised by 28% (the median by which the solid metals' calculated surface energies exceed their liquids' measured surface tensions), were 1.3 J/m² too high on average, and their differences hardly beat predicting none (1.15 against 1.26 J/m²). The work functions of 41 faces, nearly all of elements, were 0.31 eV off, and 0.11 eV too low on average. Works between other compounds, and the distance, are unchecked. About a fifth of the library was added after this comparison: most of its magnets, ordered alloys and semimetals, every crystal of over 24 atoms, and those with Pr, Nd or a noble gas.", "properties": {"work of separation": {"bar": "missed, with an error in a change of 1.18 J/m², against a bar of 0.45 and 1.44 for predicting no change", "least_change_taken_as_resolved": "1.45 J/m²"}, "contact potential": {"bar": "missed, with an error in a change of 0.41 eV, against a bar of 0.30 and 0.82 for predicting no change", "least_change_taken_as_resolved": "0.45 eV"}}}, "warnings": ["Nothing tests whether the two crystals would react, or whether this interface could be grown. Other faces, endings or oxygen contents can give very different values."], "substrate": {"formula": "Mo2B", "space_group": "I4/mcm", "lattice_lengths_A": [5.533, 5.533, 4.753], "face": "(101)", "cells_in_the_ending": 1, "outer_planes_before_relaxing": "MoB, Mo at 0.6 Å, MoB at 1.9 Å, Mo at 2.4 Å", "bare_work_function_eV": 4.1}, "film": {"formula": "Co2Si", "space_group": "Pnma", "lattice_lengths_A": [4.798, 3.659, 6.982], "face": "(101)", "cells_in_the_ending": 1, "outer_planes_before_relaxing": "Co, Co₂Si at 0.5 Å, Co at 0.9 Å, Si at 1.2 Å", "note": "The lattice lengths are the unstrained crystal's, and the bare levels the strained film's.", "bare_work_function_eV": 5.0}, "fit": "2 cells of Co₂Si(101) on 3 of Mo₂B(101), with [010] along [10-1], in 60.5 Å² and 135 atoms; the film is strained by −0.3% and −2.0% in the plane and +1.1% along its normal", "values": {"work_of_separation_J_per_m2": 5.32, "shortest_distance_across_A": 1.98, "contact_potential_eV": 0.9}, "standard_errors": {}, "definitions": {"work_of_separation_J_per_m2": "The energy to part the interface into two relaxed slabs, with the film still strained.", "shortest_distance_across_A": "The shortest distance between an atom of the substrate and one of the film.", "contact_potential_eV": "The film's work function less the substrate's, on the bare faces that join."}, "search": ["the learned potential PET-MAD, with D3's dispersion, relaxed 48 placings of 3 pairs of endings, and has a work of separation of 5.54 J/m² for this one", "Mo₂B ends, before relaxing and in one cell of its face, in MoB, Mo at 0.6 Å, MoB at 1.9 Å, Mo at 2.4 Å", "Co₂Si ends, before relaxing and in one cell of its face, in Co, Co₂Si at 0.5 Å, Co at 0.9 Å, Si at 1.2 Å"], "other_endings": ["in the same DFT with Co₂Si ending in Si, Co at 0.3 Å, Co₂Si at 0.7 Å, Co at 1.2 Å, which ranks 0.18 J/m² behind: contact potential +0.87 eV and work of separation 5.05 J/m² (its joined cell's furthest atom, of Si, moved 1.02 Å)", "in the same DFT with Co₂Si ending in Co₂Si, Co at 0.5 Å, Si at 0.8 Å, Si at 1.6 Å, which ranks 0.54 J/m² behind: contact potential +0.64 eV and work of separation 4.96 J/m² (its joined cell's furthest atom, of Si, moved 0.60 Å)"], "bonding": "shortest distance across 1.98 Å (Co–B, the film's atom first); contacts within 1.17 times their covalent radii and 0.7 Å of both atoms' shortest: Co–B 9.9 per nm² at 1.98–2.37 Å, Si–B 1.7 per nm² at 2.24 Å, Co–Mo 26.4 per nm² at 2.30–3.15 Å, Si–Mo 11.6 per nm² at 2.37–2.90 Å", "structure": {"cell_A": [[5.812, 4.409, 0.0], [-7.922, 4.409, 0.0], [0.0, 0.0, 38.4]], "symbols": "Mo B Mo Mo B Mo Mo B Mo Mo B Mo Mo B Mo Mo B Mo Mo B Mo Mo B Mo Mo B Mo Mo B Mo Mo B Mo Mo B Mo Mo B Mo Mo B Mo Mo B Mo Mo B Mo Mo B Mo Mo B Mo Mo B Mo Mo B Mo Mo B Mo Co Si Co Co Co Si Si Co Co Co Si Co Co Si Co Co Co Si Si Co Co Co Si Co Co Si Co Co Co Si Si Co Co Co Si Co Co Si Co Co Co Si Si Co Co Co Si Co Co Si Co Co Co Si Si Co Co Co Si Co Co Si Co Co Co Si Si Co Co Co Si Co", "substrate_atoms": 63, "positions_from_the_learned_potential_A": [[-6.87, 3.89, 7.59], [-1.3, 5.99, 7.9], [1.07, 6.64, 8.03], [-0.05, 4.54, 9.21], [-2.28, 5.26, 9.42], [-1.21, 7.27, 9.84], [1.04, 6.53, 11.01], [-3.68, 4.17, 11.39], [-1.34, 4.78, 11.6], [-1.31, 7.13, 12.83], [-4.84, 3.28, 13.12], [0.89, 5.33, 13.4], [-1.43, 4.66, 14.59], [-0.34, 6.68, 15.03], [-3.82, 2.94, 15.19], [0.88, 5.24, 16.4], [-1.41, 5.91, 16.55], [-6.12, 3.48, 17.05], [-3.83, 2.72, 18.21], [-2.83, 4.85, 18.82], [-0.38, 5.46, 18.57], [2.29, 3.89, 7.59], [2.04, 1.58, 7.9], [-3.5, 6.64, 8.03], [-4.63, 4.54, 9.21], [1.06, 0.85, 9.42], [2.13, 2.87, 9.84], [-3.54, 6.53, 11.01], [5.48, 4.17, 11.39], [-5.92, 4.78, 11.6], [2.03, 2.72, 12.83], [-3.6, 7.68, 13.12], [-3.68, 5.33, 13.4], [-6.0, 4.65, 14.63], [-4.9, 6.67, 15.03], [-2.6, 7.3, 15.2], [-3.74, 5.24, 16.55], [1.93, 1.47, 16.6], [3.04, 3.49, 17.03], [-2.63, 7.14, 18.35], [-7.31, 4.81, 18.52], [-5.11, 5.51, 18.79], [-2.29, 3.89, 7.59], [-2.54, 1.58, 7.9], [-0.16, 2.23, 8.03], [4.53, 4.54, 9.21], [2.29, 5.26, 9.42], [-2.45, 2.87, 9.84], [-0.2, 2.12, 11.01], [0.9, 4.17, 11.39], [3.23, 4.78, 11.6], [-2.55, 2.72, 12.83], [-0.26, 3.28, 13.12], [-0.34, 0.92, 13.4], [3.15, 4.65, 14.58], [-1.58, 2.29, 15.0], [0.77, 2.91, 15.19], [-0.38, 0.81, 16.36], [-2.63, 1.49, 16.51], [-1.55, 3.52, 17.0], [0.72, 2.83, 18.17], [1.8, 4.87, 18.92], [-1.66, 1.07, 18.55], [-5.01, 5.07, 30.81], [-0.88, 2.65, 30.62], [-0.2, 4.77, 30.48], [0.16, 7.3, 30.41], [1.36, 2.71, 30.24], [-7.11, 4.82, 30.07], [-4.15, 3.94, 29.03], [-1.72, 3.75, 28.73], [-5.54, 5.77, 28.5], [-0.15, 1.69, 28.45], [0.51, 3.83, 28.31], [-6.02, 3.38, 27.9], [-0.64, 5.35, 27.03], [-7.18, 4.92, 26.71], [1.41, 2.64, 26.58], [-1.1, 2.94, 26.52], [-4.96, 5.0, 26.23], [-2.47, 4.74, 25.88], [0.34, 4.04, 25.14], [-0.06, 1.58, 24.78], [-1.04, 5.86, 24.51], [-6.44, 3.94, 24.42], [2.16, 1.65, 24.27], [-1.47, 3.43, 23.97], [0.96, 3.17, 23.11], [-2.66, 4.98, 22.77], [-4.88, 4.86, 22.49], [0.5, 0.77, 22.5], [-0.42, 5.02, 22.35], [-0.89, 2.68, 21.89], [2.01, 1.99, 21.19], [-6.44, 3.78, 20.33], [0.68, 3.81, 20.51], [-1.63, 3.46, 19.72], [-3.94, 3.86, 20.47], [0.12, 1.46, 20.16], [-2.1, 7.27, 30.81], [2.03, 4.85, 30.62], [-3.11, 2.56, 30.48], [-2.74, 5.1, 30.41], [4.27, 4.91, 30.24], [-4.2, 7.03, 30.07], [-1.25, 6.15, 29.03], [1.19, 5.95, 28.73], [-2.64, 7.98, 28.5], [2.75, 3.89, 28.45], [-2.39, 1.62, 28.31], [-3.11, 5.59, 27.9], [-3.54, 3.14, 27.03], [-4.27, 7.12, 26.71], [4.32, 4.84, 26.58], [1.8, 5.14, 26.52], [-2.05, 7.2, 26.23], [0.44, 6.94, 25.88], [-2.57, 1.86, 25.16], [2.82, 3.79, 24.78], [-3.93, 3.67, 24.5], [-3.55, 6.17, 24.46], [5.06, 3.88, 24.31], [1.41, 5.67, 24.03], [3.9, 5.44, 23.17], [0.26, 7.17, 22.68], [-1.97, 7.1, 22.53], [3.47, 3.05, 22.52], [-3.29, 2.86, 22.34], [2.02, 4.79, 22.08], [4.94, 3.96, 20.9], [-3.55, 6.06, 20.72], [-2.36, 1.36, 20.73], [1.02, 6.2, 20.58], [-1.36, 6.01, 20.65], [3.01, 3.5, 19.72]], "relaxed_positions_A": [[-6.87, 3.89, 7.59], [-1.3, 5.99, 7.9], [1.07, 6.64, 8.03], [-0.05, 4.54, 9.21], [-2.28, 5.26, 9.42], [-1.21, 7.27, 9.84], [1.04, 6.53, 11.01], [-3.68, 4.17, 11.39], [-1.34, 4.78, 11.6], [-1.31, 7.13, 12.83], [-4.84, 3.28, 13.12], [0.89, 5.33, 13.4], [-1.43, 4.67, 14.6], [-0.32, 6.69, 15.01], [-3.82, 2.92, 15.19], [0.87, 5.25, 16.43], [-1.43, 5.9, 16.57], [-6.13, 3.48, 17.04], [-3.84, 2.72, 18.25], [-2.81, 4.88, 18.85], [-0.39, 5.44, 18.58], [2.29, 3.89, 7.59], [2.04, 1.58, 7.9], [-3.5, 6.64, 8.03], [-4.63, 4.54, 9.21], [1.06, 0.85, 9.42], [2.13, 2.87, 9.84], [-3.54, 6.53, 11.01], [5.48, 4.17, 11.39], [-5.92, 4.78, 11.6], [2.03, 2.72, 12.83], [-3.6, 7.68, 13.12], [-3.68, 5.33, 13.4], [-5.99, 4.66, 14.63], [-4.89, 6.69, 15.0], [-2.59, 7.29, 15.21], [-3.77, 5.24, 16.55], [1.9, 1.45, 16.63], [3.04, 3.47, 17.02], [-2.62, 7.18, 18.37], [-7.29, 4.86, 18.46], [-5.1, 5.49, 18.81], [-2.29, 3.89, 7.59], [-2.54, 1.58, 7.9], [-0.16, 2.23, 8.03], [4.53, 4.54, 9.21], [2.29, 5.26, 9.42], [-2.45, 2.87, 9.84], [-0.2, 2.12, 11.01], [0.9, 4.17, 11.39], [3.23, 4.78, 11.6], [-2.55, 2.72, 12.83], [-0.26, 3.28, 13.12], [-0.34, 0.92, 13.4], [3.15, 4.66, 14.59], [-1.57, 2.3, 14.99], [0.77, 2.9, 15.19], [-0.4, 0.82, 16.37], [-2.65, 1.48, 16.54], [-1.57, 3.52, 17.0], [0.72, 2.83, 18.17], [1.79, 4.88, 18.92], [-1.66, 1.06, 18.58], [-5.0, 5.05, 30.87], [-0.87, 2.63, 30.69], [-0.19, 4.75, 30.54], [0.17, 7.29, 30.47], [1.37, 2.69, 30.3], [-7.1, 4.8, 30.13], [-4.15, 3.92, 29.09], [-1.71, 3.73, 28.79], [-5.54, 5.76, 28.56], [-0.15, 1.67, 28.51], [0.52, 3.81, 28.38], [-6.01, 3.37, 27.96], [-0.63, 5.33, 27.09], [-7.17, 4.9, 26.77], [1.42, 2.62, 26.64], [-1.09, 2.92, 26.58], [-4.95, 4.98, 26.29], [-2.46, 4.72, 25.95], [0.35, 4.03, 25.2], [-0.07, 1.57, 24.85], [-1.03, 5.84, 24.55], [-6.44, 3.93, 24.48], [2.15, 1.64, 24.32], [-1.47, 3.42, 23.99], [0.96, 3.17, 23.16], [-2.67, 4.98, 22.81], [-4.88, 4.88, 22.54], [0.5, 0.78, 22.53], [-0.42, 5.03, 22.38], [-0.88, 2.66, 21.9], [2.01, 2.01, 21.21], [-6.4, 3.81, 20.53], [0.64, 3.81, 20.52], [-1.65, 3.46, 19.71], [-3.92, 3.86, 20.51], [0.16, 1.41, 20.16], [-2.09, 7.25, 30.87], [2.03, 4.83, 30.69], [-3.1, 2.54, 30.54], [-2.73, 5.08, 30.47], [4.27, 4.89, 30.3], [-4.2, 7.01, 30.13], [-1.24, 6.13, 29.09], [1.2, 5.94, 28.79], [-2.63, 7.96, 28.56], [2.76, 3.87, 28.51], [-2.39, 1.6, 28.38], [-3.11, 5.57, 27.96], [-3.54, 3.12, 27.09], [-4.27, 7.1, 26.77], [4.33, 4.83, 26.64], [1.81, 5.13, 26.58], [-2.04, 7.19, 26.29], [0.45, 6.93, 25.95], [-2.56, 1.84, 25.2], [2.82, 3.78, 24.84], [-3.93, 3.65, 24.54], [-3.55, 6.16, 24.53], [5.06, 3.87, 24.36], [1.4, 5.66, 24.08], [3.9, 5.43, 23.2], [0.25, 7.18, 22.71], [-1.99, 7.1, 22.58], [3.45, 3.06, 22.58], [-3.3, 2.84, 22.39], [2.01, 4.79, 22.09], [4.91, 3.97, 20.94], [-3.56, 6.09, 20.75], [-2.38, 1.39, 20.74], [0.99, 6.21, 20.62], [-1.36, 6.04, 20.66], [2.98, 3.51, 19.7]], "largest_force_eV_per_A": 0.049}, "notes_on_the_results": {"warnings": ["Co₂Si relaxed to a volume 6% under that of the measured structure from which it started."]}, "run_times": ["structure search with the learned potential PET-MAD and D3 (135 atoms): 324 s on 16 vCPUs (AMD EPYC).", "r²SCAN+rVV10 relaxation of a slab in our DFT code, 7 runs (63 to 135 atoms): 79 to 525 s each on 16 vCPUs (AMD EPYC, Intel Xeon).", "r²SCAN+rVV10 single point of a slab in our DFT code, 7 runs (63 to 135 atoms): 85 to 960 s each on 16 vCPUs (AMD EPYC, Intel Xeon)."]}